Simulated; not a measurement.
{"conductor": "NiAl (CsCl type)", "boundary": "Σ5 (210)[001] symmetric tilt boundary", "disorientation_deg": 36.9, "guest": "Cl in place of Al", "series": ["The resistance that guests add to the Σ5 (210)[001] symmetric tilt boundary of NiAl (CsCl type)", "The resistance that Cl adds to conductors' grain boundaries"], "method": "Landauer transmission at zero bias between two semi-infinite perfect crystals, from plane-wave PAW DFT in our DFT code, in r²SCAN, PBEsol and LAK (the meta-GGA of Lebeda, Aschebrock and Kümmel), all on one structure. The junction's potential comes from a slab of 78 atoms, with about 15 Å or more of each crystal, k-points that span 38 Å or more, a Gaussian smearing of 0.1 eV and no search for lower electronic states. Each crystal's potential comes from a bulk run of its own. The plane waves fade out smoothly around 480 eV in r²SCAN, 390 eV in PBEsol and 570 eV in LAK. The conductance per area, G, is averaged over the electrons' energies at 300 K, with the atoms at rest, and is summed over 1,004 inequivalent k-points in r²SCAN, which the program refined. With G₁ and G₂ the perfect crystals' ballistic conductances, the specific resistance is 1/G − (1/G₁ + 1/G₂)/2, a formula that takes the arriving electrons' directions to be randomised. 1 fΩ m² is 10⁻¹⁵ Ω m². Those sizes and methods are of the cell with 5.45 guests per nm². The clean boundary has the same cutoffs, in its own repeat.", "structure_found_by": "The clean boundary is flat, ordered and at 0 K. 932 trials on interatomic potentials, ranked by the learned potential PET-MAD, proposed its forms, at the crystal's own composition. r²SCAN relaxed the best in a periodic bicrystal, whose boundaries are about 14 Å apart, and this is the lowest that ended soundly, or the simplest that ties with it. It was then set between two perfect crystals at r²SCAN's lattice, which were held at the offset of that bicrystal's grains, and r²SCAN relaxed the 21 Å between them again, in a slab with about 7 Å or more of each. At 1.36 guests per nm², a learned potential proposed the guest's sites, r²SCAN relaxed 6 of them, and the lowest sound one was taken. Each denser cell starts from that site in a smaller repeat, with no new search, so it needn't be the lowest form at its coverage, and whether it would form wasn't calculated. Every cell was relaxed as a bicrystal with guests at one of its two boundaries, whose grains could part and slide, and then between perfect crystals as the clean one was. The guests are an ordered array, and not a random one. The dilute guest had no moment over 0.1 μB, so no cell has spin.", "tests": "On 15 ordered grain boundaries in 11 conductors, 25 Å of each crystal in the slab changed the resistance by at most 0.5%. Relaxing a region about 10 Å thicker around each of those boundaries changed its resistance by at most 2%. As a second code, SIESTA with TBtrans repeated 200 of our smaller ordered boundaries in PBEsol, on the same structures and by the same formula. Of those, 95 had a guest, and 183 were drawn at random. It gave no result on 2 more. Our DFT code's whole resistance differed from SIESTA's by a median 1.3%, and by at most 20%. In seven null tests, in which the guest was the host's own atom in a shaken supercell, the resistance came within 1.5% of the clean boundary's, and our margin for a real change is twice that. Without the refined run, what the guests add in the main method moved by a median 0.2% of the clean boundary's resistance, and by at most 3%, in 51 cells of 19 cases. A null test at copper's coherent twin was then 3.6% off, so without that run the margin is 7% at a boundary that reflects under a tenth.", "lab_check": "We found no usable measurement of what a known amount of an impurity adds to a boundary's resistance. On elemental metals' clean boundaries this method missed its lab check, as in earlier studies, since real polycrystals resisted up to several times as much.", "the_dilute_site": {"about": "In r²SCAN, PBEsol and RPBE, on r²SCAN's structures, scaled to each method's lattice, at a fixed length and at 0 K. A negative energy favours the boundary over the guest's lowest such site in the bulk. In 20 tests, twice the area moved such an energy by about 0.04 eV on average (3 to 6% of the mean size), and by 0.2 eV at most. The lab check above isn't of these energies.", "sort": "in place of Al", "distance_from_the_boundary's_plane_A": 0.5, "segregation_energy_eV": {"r²SCAN": -2.09, "PBEsol": -1.83, "RPBE": -1.75}}, "by_coverage": [{"guests_per_nm2": 1.36, "guests'_spacing_along_their_rows_and_between_those_A": [8.6, 8.6], "doubts": ["Some of these results are doubtful; see the notes after them."], "results": {"r²SCAN": {"specific_resistance_fOhm_m2": 0.912, "conductance_per_fOhm_m2": 0.5277, "perfect_crystal's_ballistic_conductance_per_fOhm_m2": 1.02, "percent_of_channels_reflected": 48.1, "program's_estimate_of_the_k_sum's_error_in_the_conductance_percent": 0.7}, "PBEsol": {"specific_resistance_fOhm_m2": 0.874, "conductance_per_fOhm_m2": 0.54, "perfect_crystal's_ballistic_conductance_per_fOhm_m2": 1.02, "percent_of_channels_reflected": 47.2, "program's_estimate_of_the_k_sum's_error_in_the_conductance_percent": 0.8}, "LAK": {"specific_resistance_fOhm_m2": 0.953, "conductance_per_fOhm_m2": 0.5156, "perfect_crystal's_ballistic_conductance_per_fOhm_m2": 1.01, "percent_of_channels_reflected": 49.1, "program's_estimate_of_the_k_sum's_error_in_the_conductance_percent": 0.7}}, "clean_boundary's_specific_resistance_fOhm_m2": {"r²SCAN": 0.817, "PBEsol": 0.783, "LAK": 0.851}, "added_resistance_fOhm_m2": {"r²SCAN": 0.095, "PBEsol": 0.091, "LAK": 0.102}, "added_as_percent_of_the_clean": {"r²SCAN": 12, "PBEsol": 12, "LAK": 12}, "agreement": "All 3 methods with a value have it raise the resistance, by 12%.", "in_r²SCAN": {"guest's_neighbours_within_1.25_times_its_shortest_bonds_A": {"Ni": [2.23, 2.26, 2.28, 2.28]}, "widening_over_the_clean_boundary_A": 0.05, "grains'_slide_from_the_start_A": 0.04, "largest_change_in_a_distance_under_3.5_A_from_the_start_A": 0.02, "guest's_Bader_charge_e": -0.62}, "notes_on_the_results": {"doubts": ["In r²SCAN and PBEsol and LAK this cell or the clean one lacks the second, refined self-consistent run, so their difference is less sure."]}}, {"guests_per_nm2": 2.73, "guests'_spacing_along_their_rows_and_between_those_A": [5.7, 6.4], "doubts": ["Some of these results are doubtful; see the notes after them."], "results": {"r²SCAN": {"specific_resistance_fOhm_m2": 0.95, "conductance_per_fOhm_m2": 0.5173, "perfect_crystal's_ballistic_conductance_per_fOhm_m2": 1.02, "percent_of_channels_reflected": 49.2, "program's_estimate_of_the_k_sum's_error_in_the_conductance_percent": 0.8}, "PBEsol": {"specific_resistance_fOhm_m2": 0.917, "conductance_per_fOhm_m2": 0.5277, "perfect_crystal's_ballistic_conductance_per_fOhm_m2": 1.02, "percent_of_channels_reflected": 48.4, "program's_estimate_of_the_k_sum's_error_in_the_conductance_percent": 0.7}, "LAK": {"specific_resistance_fOhm_m2": 0.994, "conductance_per_fOhm_m2": 0.5049, "perfect_crystal's_ballistic_conductance_per_fOhm_m2": 1.01, "percent_of_channels_reflected": 50.2, "program's_estimate_of_the_k_sum's_error_in_the_conductance_percent": 0.7}}, "clean_boundary's_specific_resistance_fOhm_m2": {"r²SCAN": 0.817, "PBEsol": 0.783, "LAK": 0.851}, "added_resistance_fOhm_m2": {"r²SCAN": 0.133, "PBEsol": 0.134, "LAK": 0.143}, "added_as_percent_of_the_clean": {"r²SCAN": 16, "PBEsol": 17, "LAK": 17}, "agreement": "All 3 methods with a value have it raise the resistance, by 16% to 17%.", "in_r²SCAN": {"guest's_neighbours_within_1.25_times_its_shortest_bonds_A": {"Ni": [2.23, 2.26, 2.3, 2.3]}, "widening_over_the_clean_boundary_A": 0.12, "grains'_slide_from_the_start_A": 0.09, "largest_change_in_a_distance_under_3.5_A_from_the_start_A": 0.13, "guest's_Bader_charge_e": -0.63}, "notes_on_the_results": {"doubts": ["In r²SCAN and PBEsol and LAK this cell or the clean one lacks the second, refined self-consistent run, so their difference is less sure."]}}, {"guests_per_nm2": 5.45, "guests'_spacing_along_their_rows_and_between_those_A": [2.9, 6.4], "doubts": ["Some of these results are doubtful; see the notes after them."], "results": {"r²SCAN": {"specific_resistance_fOhm_m2": 1.44, "conductance_per_fOhm_m2": 0.4117, "perfect_crystal's_ballistic_conductance_per_fOhm_m2": 1.02, "percent_of_channels_reflected": 59.5, "program's_estimate_of_the_k_sum's_error_in_the_conductance_percent": 0.7}, "PBEsol": {"specific_resistance_fOhm_m2": 1.31, "conductance_per_fOhm_m2": 0.437, "perfect_crystal's_ballistic_conductance_per_fOhm_m2": 1.02, "percent_of_channels_reflected": 57.2, "program's_estimate_of_the_k_sum's_error_in_the_conductance_percent": 0.7}, "LAK": {"specific_resistance_fOhm_m2": 1.52, "conductance_per_fOhm_m2": 0.3984, "perfect_crystal's_ballistic_conductance_per_fOhm_m2": 1.01, "percent_of_channels_reflected": 60.7, "program's_estimate_of_the_k_sum's_error_in_the_conductance_percent": 0.7}}, "clean_boundary's_specific_resistance_fOhm_m2": {"r²SCAN": 0.817, "PBEsol": 0.783, "LAK": 0.851}, "added_resistance_fOhm_m2": {"r²SCAN": 0.628, "PBEsol": 0.527, "LAK": 0.672}, "added_as_percent_of_the_clean": {"r²SCAN": 77, "PBEsol": 67, "LAK": 79}, "agreement": "All 3 methods with a value have it raise the resistance, by 67% to 79%.", "in_r²SCAN": {"guest's_neighbours_within_1.25_times_its_shortest_bonds_A": {"Ni": [2.25, 2.32, 2.38, 2.38]}, "widening_over_the_clean_boundary_A": 0.32, "grains'_slide_from_the_start_A": 0.26, "largest_change_in_a_distance_under_3.5_A_from_the_start_A": 0.33, "guest's_Bader_charge_e": -0.6}, "notes_on_the_results": {"doubts": ["In r²SCAN and PBEsol and LAK this cell or the clean one lacks the second, refined self-consistent run, so their difference is less sure."]}}], "the_boundary": {"about": "In r²SCAN, for the clean boundary in the periodic bicrystal. A bond joins unlike atoms within 3.1 Å. An atom is disturbed if its neighbours lie, as a root mean square, over a tenth of the shortest bond from their places in either grain.", "lattice_constants_A": [2.864, 2.864, 2.864], "energy_J_m2": 1.189, "excess_volume_A3_per_A2": 0.34, "repeat's_area_A2": 18.3, "the_boundary's_plane_is": "no mirror or glide plane", "disturbed_atoms_per_nm2": 43.6, "net_bonds_missing_per_nm2": 27.3, "shortest_distances_A": {"bicrystal": {"Al–Al": 2.8, "Al–Ni": 2.37, "Ni–Ni": 2.48}, "bulk": {"Al–Al": 2.86, "Al–Ni": 2.48, "Ni–Ni": 2.86}}}, "structure_at_5.45_guests_per_nm2": {"guest's_place_among_the_atoms_between_counted_from_0": 16, "repeat_in_the_plane_A": [[2.8638, 0.0, 0.0], [0.0, 6.4036, 0.0]], "lower_crystal": {"fills_the_heights_below_A": 4.273, "vectors_A": [[2.8638, 0.0, 0.0], [0.0, 6.4036, 0.0], [0.0, -2.5614, 1.2807]], "atoms_A": [["Ni", -0.717, 4.896, 5.234], ["Al", 0.715, 4.255, 7.155]]}, "atoms_between_A": [["Al", 0.715, 2.972, 4.595], ["Ni", 2.147, 4.893, 5.223], ["Al", 0.715, 0.408, 5.878], ["Ni", 2.147, 2.326, 6.514], ["Al", 0.715, 4.257, 7.146], ["Ni", 2.147, 6.178, 7.807], ["Al", 0.715, 1.693, 8.441], ["Ni", 2.147, 3.62, 9.055], ["Al", 0.715, 5.535, 9.722], ["Ni", 2.147, 1.047, 10.377], ["Al", 0.715, 2.987, 10.975], ["Ni", 2.147, 4.912, 11.65], ["Al", 0.715, 0.41, 12.306], ["Ni", 2.147, 2.391, 12.825], ["Al", 0.715, 4.288, 13.564], ["Ni", 2.147, 6.05, 14.266], ["Cl", 2.147, 1.846, 15.007], ["Ni", 0.716, 0.447, 16.29], ["Al", 2.147, 4.901, 16.628], ["Ni", 0.716, 3.055, 17.536], ["Al", 2.147, 1.114, 18.127], ["Ni", 0.716, 5.568, 18.636], ["Al", 2.147, 3.672, 19.355], ["Ni", 0.716, 1.751, 20.041], ["Al", 2.147, 6.21, 20.605], ["Ni", 0.716, 4.305, 21.265], ["Al", 2.147, 2.385, 21.937], ["Ni", 0.716, 0.448, 22.533], ["Al", 2.147, 4.937, 23.193], ["Ni", 0.716, 3.013, 23.855], ["Al", 2.147, 1.09, 24.468], ["Ni", 0.716, 5.58, 25.12]], "upper_crystal": {"fills_the_heights_above_A": 25.435, "vectors_A": [[-2.8638, 0.0, 0.0], [0.0, -6.4036, 0.0], [0.0, 2.5614, 1.2807]], "atoms_A": [["Ni", 3.579, 1.738, 19.992], ["Al", 2.147, 2.378, 21.913]]}}, "run_times": ["r²SCAN relaxation between two leads, in our DFT code (54 atoms): 8 s on one H200.", "r²SCAN relaxation of a bicrystal and its third vector, in our DFT code, 4 runs (88 to 176 atoms): 36 to 171 s each on 32 vCPUs (AMD EPYC, Intel Xeon).", "r²SCAN relaxation between two leads, in our DFT code, 3 runs (54 to 216 atoms): 38 to 181 s each on 32 vCPUs (AMD EPYC, AMD EPYC 9755).", "r²SCAN transmission in our DFT code, 2 runs (156 to 312 atoms): 113 to 151 s each on one H100.", "PBEsol transmission in our DFT code, 3 runs (78 to 312 atoms): 51 to 124 s each on one H100.", "LAK transmission in our DFT code, 3 runs (78 to 312 atoms): 55 to 388 s each on one H100.", "r²SCAN transmission in our DFT code, 2 runs (78 atoms): 525 to 603 s each on 32 vCPUs (AMD EPYC 9755, Intel Xeon).", "r²SCAN relaxation of a bicrystal and its third vector, in our DFT code, 2 runs (44 atoms): 28 to 84 s each on 16 vCPUs (Intel Xeon 6975P-C).", "PBEsol transmission in our DFT code (78 atoms): 796 s on 32 vCPUs (AMD EPYC 9755).", "LAK transmission in our DFT code (78 atoms): 851 s on 32 vCPUs (AMD EPYC)."]}